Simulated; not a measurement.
{"formula": "Fe7C3", "space_group": "Pnma", "property": "relaxed structure and ground state", "method": {"name": "PBE", "program": "dft", "in_general": "The crystal is relaxed with density functional theory in a plane-wave PAW code, using PBE, a GGA functional, with spin. DFT starts from a learned potential's guess (PET-MAD or PET-OMat) where that lies near the starting structure, and from the starting structure too where the guess goes far. A few collinear magnetic orders are tried wherever a moment survives, and the relaxation keeps the starting symmetry unless such an order lowers it. All this is at 0 K, for perfectly ordered crystals, without zero-point energy, spin–orbit coupling, a Hubbard U or long-range dispersion forces."}, "values": {"volume_Å3_per_atom": 9.06, "density_g_per_cm3": 7.83, "formation_energy_eV_per_atom": 0.055, "band_gap_eV": 0.0, "magnetic_order": "ferromagnetic", "net_spin_moment_μB_per_formula_unit": 11.93, "largest_atomic_spin_moment_μB": 1.86}, "structure": {"cell": {"a": 4.514, "b": 6.849, "c": 11.719}, "sites": [["Fe", "4c", 0.0823, 0.25, 0.1275], ["Fe", "4c", 0.2724, 0.25, 0.9124], ["Fe", "4c", 0.2944, 0.25, 0.6985], ["Fe", "8d", 0.0638, 0.0636, 0.3083], ["Fe", "8d", 0.2484, 0.5668, 0.0152], ["C", "4c", 0.4703, 0.25, 0.0621], ["C", "8d", 0.0397, 0.0259, 0.853]], "relaxed_in": "PBE", "starting_structure": "a calculated one from the Materials Project", "before_relaxation": {"space_group": "Pnma", "cell": {"a": 4.517, "b": 6.857, "c": 11.762}, "sites": [["Fe", "4c", 0.077, 0.25, 0.1279], ["Fe", "4c", 0.2754, 0.25, 0.9123], ["Fe", "4c", 0.3022, 0.25, 0.6994], ["Fe", "8d", 0.058, 0.0637, 0.309], ["Fe", "8d", 0.2476, 0.5663, 0.0162], ["C", "4c", 0.4674, 0.25, 0.0613], ["C", "8d", 0.0436, 0.0261, 0.8521]]}}, "notes_on_the_results": {"notes": ["Relaxed Fe₇C₃: space group Pnma, 40 atoms in the primitive cell, 9.06 Å³ per atom, 7.83 g/cm³", "Neighbours: Fe1 has 3 C (1 at 1.91 and 2 at 1.98 Å) and 11 Fe at 2.48 to 2.77 Å. Fe2 has 3 C (1 at 1.97 and 2 at 1.99 Å) and 12 Fe at 2.48 to 2.80 Å. Fe3 has 2 C at 1.99 Å (101° apart) and 11 Fe at 2.49 to 2.69 Å [2 more C at 2.64 Å]. Fe4 has 3 C (1 at 1.96, 1 at 2.03 and 1 at 2.04 Å) and 11 Fe at 2.48 to 2.77 Å. Fe5 has 4 C at 2.00 to 2.45 Å and 11 Fe at 2.45 to 2.80 Å. C1 has 8 Fe (6 at 1.91 to 2.03 and 2 at 2.45 Å). C2 has 7 Fe at 1.96 to 2.22 Å.", "Formation energy: 0.055 eV per atom, from ferromagnetic bcc Fe (space group Im-3m) and graphite (space group P6_3/mmc).", "Magnetism: ferromagnetic, with a net moment of 11.93 μB per formula unit (μ₀M = 1.535 T). The moments within atomic spheres, whose radii are about 0.4 of each atom's shortest bond and so grow with it, are Fe1 1.40, Fe2 1.65, Fe3 1.68, Fe4 1.63, Fe5 1.86, C1 −0.10, C2 −0.11 μB.", "This is the lowest state found from 36 collinear starts. On the structure relaxed from parallel spins, rougher runs with fewer k-points give the states these energies in meV per Fe, by the share of pairs that are opposed: parallel, 0; none of Fe5–Fe5 at 2.45 Å and all of Fe1–Fe4 at 2.48 Å, +40; half of Fe5–Fe5 at 2.45 Å and half of Fe1–Fe4 at 2.48 Å, +44; all of Fe5–Fe5 at 2.45 Å, none of Fe1–Fe4 at 2.48 Å and all of Fe2–Fe5 at 2.48 Å, +52. With each relaxed and with the full k-points, the best other state lies 35 meV per Fe higher. The list leaves out further states, from +65 up.", "Band gap (PBE): none, so it is a metal. The density of states at the Fermi level, averaged over about 0.1 eV, is 0.75 per eV per atom. Its spin polarisation is 41%, in favour of the minority spin."]}, "run_times": {"this_calculation": ["The learned potential PET-OMat, first guess at the structure, which DFT may not use (40 atoms): 9 s on 4 vCPUs (AMD EPYC).", "PBE single point (40 atoms, 30 k-points, spin-polarised): 44 s on 4 vCPUs (AMD EPYC).", "PBE single point, 16 runs (40 atoms): from 11 s (120 k-points, light settings) to 3.0 min (240 k-points, spin-polarised) on 16 vCPUs, summing to 18 min.", "PBE relaxation, 4 runs (40 atoms, spin-polarised): from 63 s (96 k-points, 6 steps) to 2.9 min (96 k-points, 7 steps) on 16 vCPUs, summing to 8.2 min.", "PBE single point, with its SCF unconverged, 10 runs (spin-polarised, light settings): from 3.8 min (40 atoms, 120 k-points) to 12 min (80 atoms, 48 k-points) on 16 vCPUs (AMD EPYC), summing to 68 min.", "PBE single point, 18 runs (spin-polarised, light settings): from 72 s (40 atoms, 120 k-points) to 44 min (80 atoms, 48 k-points) on 32 vCPUs, summing to 2.5 h.", "PBE single point, 7 runs (40 atoms, 120 k-points, spin-polarised, light settings): 58 s to 4.2 min each on 16 vCPUs (AMD EPYC), summing to 18 min.", "PBE single point with band energies (40 atoms, 240 k-points, bands at 130 k-points, spin-polarised): 3.3 min on 16 vCPUs (Intel Xeon).", "Together these used 111 vCPU-hours."]}}